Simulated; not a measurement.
{"formula": "HfOsP", "space_group": "P-62m", "property": "Mössbauer parameters", "of": {"nucleus": "189Os"}, "method": {"name": "r²SCAN", "program": "dft", "known_error": "These runs use's own PAW data, which differ from the ground state's."}, "notes": ["The parameters are for atoms at rest. Velocities are for the γ ray of 36.2 keV. The coupling is eQVzz, for the ground level's tabulated quadrupole moment Q of +860 mb (Stone, IAEA, INDC(NDS)-0833, 2021).", "The isomer shift is against a source of ¹⁸⁹Ir, from the density at the nucleus by a straight line that is fitted to the measured shifts of 5 sites. So few sites, none of them in an alloy, make the known error itself unsure, and three of them are complex ions, which we calculated in salts of our own choice. We haven't compared this nucleus's calculated couplings with measured ones.", "Spin–orbit coupling is left out, which can move the gradients at and beside Hf and Os. In our tests it moved some heavy elements' by next to nothing, and Bi's in Bi₂Se₃ by over half.", "The remaining notes are on the crystal's structure and ground state.", "A real form can lie above another if it is made at high pressure or temperature. DFT can also misrank two forms, as r²SCAN puts rutile above anatase, and hcp Co above bcc."], "caution": "Some of these results are doubtful; see the notes after them.", "values": {"sites": {"Os": {"isomer_shift_mm_per_s": 0.46, "quadrupole_coupling_mm_per_s": 1.54, "Vzz_1e21_V_per_m2": 2.16, "asymmetry": 0.52, "Vzz_axis": "at right angles to c"}}}, "structure": {"cell": {"a": 6.382, "c": 3.835}, "sites": [["Hf", "3f", 0.417, 0, 0], ["Os", "3g", 0.7517, 0, 0.5], ["P", "1a", 0, 0, 0], ["P", "2d", "1/3", "2/3", 0.5]], "relaxed_in": "r²SCAN", "starting_structure": "a calculated one from the Materials Project"}, "ground_state": {"method": "r²SCAN", "program": "dft", "energy_above_hull_meV_per_atom": 15, "magnetic_order": "none"}, "notes_on_the_results": {"notes": ["At Os, a coarser mesh of k-points changes the quadrupole coupling by 0.10 mm/s.", "By Löwdin's projections in the DFT code, Os's d orbitals hold 7.20 electrons, and dxy + dx²−y² − (dxz + dyz)/2 − dz² is +0.20, with z along the axis of Vzz. These counts move charge from anions to cations, so they compare only between sites with like neighbours, and to about 0.03 electron. A positive imbalance makes Vzz more positive, but uneven p orbitals, which aren't counted, often outweigh it.", "The remaining notes are on the crystal's structure and ground state.", "The crystal lies 15 meV per atom above another structure of this formula, one built by analogy with a form of ZrOsP, in space group Pnma."]}, "run_times": {"this_property": ["r²SCAN single point with electric field gradients (9 atoms, 3,549 k-points): 3.2 min on 4 vCPUs (Intel Xeon).", "r²SCAN single point with electric field gradients on a coarser k-mesh as a check (9 atoms, 1,700 k-points): 73 s on 4 vCPUs (Intel Xeon).", "r²SCAN single point (9 atoms, 832 k-points): 46 s on 4 vCPUs (AMD EPYC).", "Together these used 21 vCPU-minutes."]}}